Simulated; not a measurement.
{"series": "CF3C(O)CHC(CF)O*, on the clean faces of conductors", "what_changes": "the face", "about": "These values are gathered from the members' own records, and the series may have further members that aren't given here. A pair of members is compared in the methods that have both. The methods disagree on it if two put it in opposite orders, each by more than any stated margin, and it's otherwise too close to tell if one is within that margin. Signs are counted likewise. A percentage is null where the mean size is within the margin. Agreement between methods doesn't show that they're right.", "quantities": [{"quantity": "the energy of 2 H2O(g) + 5 CH4(g) + 4 HF(g) → CF3C(O)CHC(CF)O* + 13.5 H2(g), in eV", "methods_and_checks": ["Plane-wave PAW DFT. rev-vdW-DF2 made the structures and vibrations, from starts that learned potentials proposed, and r²SCAN+rVV10, optB88-vdW and RPBE are single points on those structures. optB88-vdW is close kin to rev-vdW-DF2, so their agreement shows little, and RPBE has no dispersion, so it binds large fragments too weakly. A star marks what is adsorbed. Each fragment is alone in its cell on a clean face, where a film that grows is crowded and rough. Energies are electronic, with no zero-point energy unless they say so. Against 9 binding energies of H, O and small molecules on Ru, Rh and Ir, derived from measurements, the mean absolute error was 0.33 eV (29% of the mean size) in rev-vdW-DF2, 0.49 (43%) in r²SCAN+rVV10, 0.33 (29%) in optB88-vdW and 0.29 (25%) in RPBE. In rev-vdW-DF2, all of them were too strong. RPBE's error is mostly that of NH₃ and two alkanes, which it binds too weakly or not at all. In rev-vdW-DF2, 7 differences between them of over 0.2 eV (0.61 on average) were 25% off, and 100% had the right sign. So rev-vdW-DF2 missed our pass mark (0.2 eV and 25%, with differences under 50% off and 85% right in sign). Trends between faces are barely tested. No measured case had a halogen, a precursor or a large ligand, or was on Mo or a compound."], "members": [{"member": "Ru(0001)", "rev-vdW-DF2": 7.43, "r²SCAN+rVV10": 7.9, "optB88-vdW": 7.28, "RPBE": 10.7}, {"member": "η₂-CuAl(001)", "rev-vdW-DF2": 6.86, "r²SCAN+rVV10": 7.7, "optB88-vdW": 6.31, "RPBE": 9.37}, {"member": "θ-CuAl₂(101)", "rev-vdW-DF2": 7.18, "r²SCAN+rVV10": 7.93, "optB88-vdW": 6.74, "RPBE": 9.71}], "agreement": {"margin": 0.05, "all methods but RPBE": {"on_each_member's_sign": {"agree": 3, "disagree": 0}, "on_each_pair's_order": {"agree": 2, "disagree": 0, "too_close_to_tell": 1}}, "all methods": {"on_each_member's_sign": {"agree": 3, "disagree": 0}, "on_each_pair's_order": {"agree": 2, "disagree": 0, "too_close_to_tell": 1}}, "r²SCAN+rVV10 against rev-vdW-DF2": {"on_each_member's_sign": {"agree": 3, "disagree": 0}, "on_each_pair's_order": {"agree": 2, "disagree": 0, "too_close_to_tell": 1}, "mean_difference": 0.687, "mean_absolute_difference_as_percent_of_the_mean_size": 9.6, "mean_absolute_difference_in_changes_between_members_as_percent_of_their_mean_size": 64.9}, "optB88-vdW against rev-vdW-DF2": {"on_each_member's_sign": {"agree": 3, "disagree": 0}, "on_each_pair's_order": {"agree": 3, "disagree": 0}, "mean_difference": -0.38, "mean_absolute_difference_as_percent_of_the_mean_size": 5.3, "mean_absolute_difference_in_changes_between_members_as_percent_of_their_mean_size": 70.2}, "RPBE against rev-vdW-DF2": {"on_each_member's_sign": {"agree": 3, "disagree": 0}, "on_each_pair's_order": {"agree": 3, "disagree": 0}, "mean_difference": 2.77, "mean_absolute_difference_as_percent_of_the_mean_size": 38.7, "mean_absolute_difference_in_changes_between_members_as_percent_of_their_mean_size": 133.3}}}]}